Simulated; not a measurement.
{"formula": "BaSeO4", "space_group": "P2_1/c", "property": "band gap under pressure", "method": {"name": "r²SCAN, from cells of slightly less and more volume with the shape and atoms relaxed, at 0 K", "program": "dft", "known_error": "In our tests of r²SCAN on nine mostly stiff crystals without moments, the gap's dE/d ln V was on average 1.0 eV from the measured one and its dE/dP 7 meV per GPa, though a soft crystal's error per GPa can be many times that."}, "notes": ["The remaining notes are on the crystal's structure and ground state.", "The gap in r²SCAN is typically 20 to 30% too narrow, by our tests."], "values": {"gap_slope_with_pressure_meV_per_GPa": 43.3, "gap_slope_with_log_volume_eV": -2.21, "least_direct_gap_slope_with_log_volume_eV": -2.74, "hydrostatic_bulk_modulus_GPa": 51.2}, "structure": {"cell": {"a": 7.165, "b": 7.687, "c": 9.114, "beta": 127.55}, "sites": [["Ba", "4e", 0.1774, 0.1618, 0.2809], ["Se", "4e", 0.3027, 0.6693, 0.1897], ["O", "4e", 0.1149, 0.6672, 0.6192], ["O", "4e", 0.2013, 0.5109, 0.2441], ["O", "4e", 0.3119, 0.6197, 0.018], ["O", "4e", 0.4272, 0.2225, 0.1359]], "relaxed_in": "r²SCAN", "starting_structure": "a calculated one from the Alexandria database"}, "ground_state": {"method": "r²SCAN", "program": "dft", "energy_above_hull_meV_per_atom": 6, "band_gap_eV": 4.81, "magnetic_order": "none"}, "notes_on_the_results": {"notes": ["With 2% less and more volume (steps of 0.02 in ln V), and the shape and atoms relaxed, the pressure changes by +1.07 and −0.97 GPa, which is a bulk modulus of 51.2 GPa. Each 1% of volume changes a by 0.28%, b by 0.32% and c by 0.20%, and the angles too.", "The r²SCAN gap changes by +44 meV when squeezed and by −45 meV when stretched, so dE/d ln V is −2.21 eV and dE/dP is 43.3 meV per GPa.", "The least direct gap changes by +55 meV when squeezed and by −55 meV when stretched, so its dE/d ln V is −2.74 eV and its dE/dP is 53.6 meV per GPa.", "The remaining notes are on the crystal's structure and ground state.", "The crystal lies 6 meV per atom above another structure of this formula, a measured one (COD 8102886) in space group Pnma."]}, "run_times": {"this_property": ["r²SCAN relaxation in a fixed cell, 7 runs (24 atoms, 96 k-points): from 19 s (3 steps) to 59 s (5 steps) on 16 vCPUs, summing to 3.6 min.", "r²SCAN single point with band energies, 3 runs (24 atoms, 24 k-points, bands at 34 k-points): 7 to 11 s each on 16 vCPUs, summing to 26 s.", "Together these used 65 vCPU-minutes."]}}